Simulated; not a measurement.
{"formula": "Sc4CoRh", "space_group": "C2/c", "property": "orbital make-up of the electronic states", "method": {"name": "r²SCAN, with Löwdin's projections of the states", "program": "our DFT code", "known_error": "In our tests on 61 crystals, our DFT code and VASP agreed within 0.05 eV on a centre and 1 point on a share nine times in ten, but another choice of orbitals often changes a share by 10 to 60% of itself, and typically moves a centre by 0.1 eV, or by 0.3 for an early metal's d and 0.7 for a metal's p."}, "notes": ["Our DFT code projects the states on free atoms' orbitals, made orthogonal by Löwdin's method, and our own script averages over energy, so counts and shares are approximate.", "A shell's centre is the mean energy of the middle 80% of its filled states, over all its element's atoms, and its marks are the means around their 10% and 90% points. Its count includes its share of the bonds, so a formally empty shell has one too.", "Energies are from the Fermi level, and states are counted down to −12 eV, or −17 for Sc 3d. A shell may have gaps between its marks, so its centre is a mean and needn't be a level. Weight in a distant band can pull a mark far out, and the centre too.", "Densities of states are of both spins, and are converged to about 5%, except beside narrow peaks and in dips. Those at the Fermi level are averaged over about 0.1 eV, so beside a steep edge they take in its tail.", "The rest of the states lies in shells that aren't named, such as most elements' outer s, or in no orbital, as between the atoms. Most metals' empty p shells aren't projected on, so their neighbours' counts and shares take in part of that weight.", "The d shell of Sc is wide enough to take in part of the neighbours' states, so its weight in the filled states and at the Fermi level can be too high.", "The remaining notes are on the crystal's structure and ground state.", "r²SCAN puts the magnetic metals Cr, Fe and Co too low in energy beside many of their compounds, so one that has been made can seem unstable, most of all where that element is among its competing phases.", "r²SCAN can give a metal moments that are too large, or that the real one lacks, and can choose the wrong order."], "values": {"filled_shells": {"Sc 3d": {"electrons_per_atom": 1.8, "centre_eV": -1.8, "lower_mark_eV": -3.3, "upper_mark_eV": -0.3}, "Co 3d": {"electrons_per_atom": 8.0, "centre_eV": -1.89, "lower_mark_eV": -2.7, "upper_mark_eV": -1.1}, "Rh 4d": {"electrons_per_atom": 8.5, "centre_eV": -2.87, "lower_mark_eV": -3.4, "upper_mark_eV": -2.0}}, "states_at_the_fermi_level_per_eV_per_atom": 0.63, "mean_states_per_eV_per_atom_in_ranges_from_the_fermi_level": {"−1.5 to 0 eV": 0.76, "−0.3 to 0 eV": 0.65, "0 to 0.3 eV": 0.77, "0 to 1.5 eV": 1.22}, "shares_at_the_fermi_level_percent": {"Sc 3d": 67, "Co 3d": 6, "Rh 4d": 5, "the rest": 22}, "states_at_the_fermi_level_per_eV_per_atom_of_its_element": {"Sc 3d": 0.63, "Co 3d": 0.22, "Rh 4d": 0.21}}, "structure": {"cell": {"a": 8.188, "b": 12.017, "c": 5.609, "beta": 121.47}, "sites": [["Sc", "8f", 0.1252, 0.1747, 0.0953], ["Sc", "8f", 0.2007, 0.4363, 0.2789], ["Co", "4e", 0, 1.0011, 0.25], ["Rh", "4e", 0, 0.6405, 0.25]], "relaxed_in": "r²SCAN", "starting_structure": "a calculated one from the Alexandria database"}, "ground_state": {"method": "r²SCAN", "program": "our DFT code", "energy_above_hull_meV_per_atom": 51, "magnetic_order": "antiferromagnetic"}, "notes_on_the_results": {"notes": ["Within 1.5 eV of the Fermi level the density of states, per eV and atom and averaged over about 0.1 eV, is highest (1.64) at +1.25 eV. Within 1.5 eV of the Fermi level it is lowest (0.49) at −0.75 eV."]}, "run_times": {"this_property": ["Our DFT code, r²SCAN single point with density of states (24 atoms, 105 k-points, 720-point k-mesh for the density of states, spin-polarised): 6.5 min on 16 vCPUs (AMD EPYC)."]}}